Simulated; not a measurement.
{"formula": "Ni2HfSb", "space_group": "P6_3/mmc", "property": "dilute substitutional solute", "of": {"solute": "Cu"}, "method": {"name": "r²SCAN supercell, relaxed in a fixed cell and corrected for its strain", "program": "dft", "known_error": "In pure non-magnetic metals, plain r²SCAN missed 22 measured heats of solution by 0.13 eV on average and up to 0.5, 32 changes of volume by 0.6 Å³ and up to 3.8, with transition metals' the worst, and 18 bindings with a vacancy by 0.07 eV and up to 0.2, and all three heats at saturation were 0.3 to 0.7 eV too high; no compound was checked."}, "notes": ["One atom of Cu took the place of one of Ni or Sb or Hf in a supercell of 64 atoms that repeats every 11.0 Å, and the atoms were relaxed in the fixed cell. Each of three unlike sites was calculated.", "The values leave out spin–orbit coupling."], "caution": "The crystal's structure or ground state is in some doubt; see the notes after the results.", "values": {"replaces": "Ni", "heat_of_solution_from_its_element_eV": 0.48, "chemical_potential_of_the_replaced_atom_for_that_heat_from_its_element_eV": -0.07, "heat_of_solution_at_saturation_eV": 0.49, "change_of_volume_Å3_per_solute_atom": 2.1}, "structure": {"cell": {"a": 4.178, "c": 8.232}, "sites": [["Ni", "4f", "1/3", "2/3", 0.5966], ["Hf", "2c", "1/3", "2/3", 0.25], ["Sb", "2a", 0, 0, 0]], "relaxed_in": "r²SCAN", "starting_structure": "a calculated one from the Materials Project"}, "ground_state": {"method": "r²SCAN", "program": "dft", "energy_above_hull_meV_per_atom": 50, "magnetic_order": "none"}, "notes_on_the_results": {"notes": ["Its heat of solution on Ni is 0.48 eV, counted from fcc Cu (space group Fm-3m). By these energies the host lies above a mixture of other phases, and so can't grow in equilibrium. The conditions that those would set stand in for its growth, with a chemical potential, counted from the element at 0 K, of −0.07 eV for Ni. The heat would be 0.71 eV on Sb and 1.26 eV on Hf. At saturation the heat on Ni is 0.49 eV, with chemical potentials, counted from the elements at 0 K, of −0.01 eV for Cu and −0.07 eV for Ni, in equilibrium with solid HfNi₃ from the Materials Project, solid NiSb from the Materials Project, solid Hf₃Ni₄Sb₄ from OQMD and solid HfNi₄Cu from OQMD. That heat depends on how stable solid Hf₃Ni₄Sb₄ and solid HfNi₄Cu really are, for which only a predicted structure was used. The higher the heat at saturation, the less dissolves. The host lies 50 meV per atom above its competing phases of other formulas, and is taken as level with them for the chemical potentials, which is a convention: setting them by the host and some of those phases could move a heat by many times that much.", "With the Cu on Ni, relaxing moves the nearest atoms: 4 Ni by under 0.01 Å; 3 Sb by 0.02 Å outwards; 4 Hf by 0.04 Å outwards on average. The Cu ends 0.07 Å off the site, and as nearest neighbours has 4 Ni at 2.45 to 2.92 Å, 3 Sb at 2.59 Å and 4 Hf at 2.74 to 2.93 Å. By the cell's stress and the host's bulk modulus, each atom of Cu would swell the crystal by 2.1 Å³, or 13% of a mean atom's volume. The Cu has next to no moment.", "On Sb the Cu would change the volume by −6.5 Å³, and has 6 Ni at 2.46 Å. On Hf it would change the volume by −3.3 Å³, and has 8 Ni at 2.75 to 2.87 Å and 6 Sb at 3.11 Å.", "No site between the atoms was calculated. Each cell was relaxed again after the Cu had been pushed 0.3 Å off its place, so that no symmetry could hold it. That gained no more than 0.02 eV. A lower form may still have been missed. Zero-point motion and the entropy of vibrations are left out.", "The remaining notes are on the crystal's structure and ground state.", "Learned potentials relaxed some other structures of this formula and put them higher, and DFT didn't calculate them, so one may still be lower."]}, "run_times": {"this_property": ["Choice of a supercell: 3 s on 16 vCPUs (Intel Xeon).", "r²SCAN single point, 3 runs (8 atoms, 1,152 k-points): 28 to 42 s each on 4 vCPUs, summing to 99 s.", "r²SCAN single point, 6 runs (64 atoms): from 58 s (16 k-points, spin-polarised) to 4.4 min (144 k-points) on 16 vCPUs, summing to 15 min.", "r²SCAN relaxation in a fixed cell, 9 runs (64 atoms, 16 k-points): from 44 s (4 steps) to 2.8 min (5 steps) on 16 vCPUs, summing to 13 min.", "Together these used 7.6 vCPU-hours.", "Its runs, timed or not, include those on the perfect crystal, but not any shared ones behind its elements' energies and its competing phases."]}}